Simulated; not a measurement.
{"formula": "Zr4AuZn", "space_group": "P4/mmm", "property": "relaxed structure and formation energy", "method": {"name": "r²SCAN", "program": "our DFT code", "known_error": "On alloys and other crystals with few anions or none in our tests, it missed measured formation enthalpies by 0.05 eV per atom and volumes by 1.5% on average. Its competing phases and elements may have used any of our builds. Put on one zero, their energies agreed within 0.13 meV per atom in nine of ten, but about one magnetic run in fifty ended in another state."}, "notes": ["The values with spin–orbit coupling rest on a further run, with no atom moved. All the others leave it out. In our tests on six compounds, our DFT code and VASP differed by 0.01 eV per atom on average in the coupling's effect on the formation energy.", "The hull is built from a list of measured and predicted phases of these elements, in the same method. Most of those were relaxed by a learned potential and then loosely by DFT, which in a few left the potential's cell as it was.", "In our tests the cohesive energies of 22 transition metals missed by 0.4 eV per atom on average, and a compound carries its elements' errors in proportion.", "The states at the Fermi level are averaged over about 0.1 eV.", "A label such as Zr1 counts that element's sites, in the structure's order.", "The formation energy is relative to ω-Zr (lower in r²SCAN than its usual form), fcc Au and hcp Zn.", "Our list of phases has no other structure of this formula, so none was compared."], "values": {"formation_energy_eV_per_atom": -0.331, "energy_above_hull_meV_per_atom": 27, "cohesive_energy_eV_per_atom": 4.94, "band_gap_eV": 0.0, "states_at_fermi_level_per_eV_per_atom": 0.79, "unenhanced_sommerfeld_coefficient_mJ_per_K2_per_mol_of_atoms": 1.86, "density_g_per_cm3": 8.38, "volume_Å3_per_atom": 20.72, "magnetic_order": "none", "formation_energy_with_spin_orbit_eV_per_atom": -0.341, "band_gap_with_spin_orbit_eV": 0.0, "states_at_fermi_level_with_spin_orbit_per_eV_per_atom": 0.76, "dimensions_of_bonding": 3, "is_polar": false, "nearest_neighbours_Å": {"Zr–Zn": 2.91, "Zr–Au": 2.99}, "neighbours": {"Zr1": "4 Zn at 2.91 Å and 9 Zr (4 at 3.15, 4 at 3.30 and 1 at 3.48 Å)", "Zr2": "4 Au at 2.99 Å and 9 Zr (4 at 3.15, 4 at 3.30 and 1 at 3.74 Å)", "Au": "8 Zr at 2.99 Å and 4 Au at 3.30 Å [cuboctahedron]", "Zn": "8 Zr at 2.91 Å and 4 Zn at 3.30 Å"}, "lowest_mixture_of_other_formulas": [{"formula": "Zr3Au", "space_group": "Pm-3n", "share_of_atoms": 0.667, "formation_energy_eV_per_atom": -0.375, "structure_is_from": "the Materials Project"}, {"formula": "ZrZn", "space_group": "Pm-3m", "share_of_atoms": 0.333, "formation_energy_eV_per_atom": -0.322, "structure_is_from": "the Materials Project"}], "energy_above_that_mixture_meV_per_atom": 27}, "structure": {"cell": {"a": 3.295, "c": 11.451}, "sites": [["Zr", "2g", 0, 0, 0.3479], ["Zr", "2h", 0.5, 0.5, 0.1633], ["Au", "1a", 0, 0, 0], ["Zn", "1d", 0.5, 0.5, 0.5]], "relaxed_in": "r²SCAN", "before_relaxation": {"source": "a guess, made by putting other elements into a structure that a learned potential had relaxed, and scaling its cell", "space_group": "P4/mmm", "cell": {"a": 3.252, "c": 11.799}, "sites": [["Zr", "2g", 0, 0, 0.3294], ["Zr", "2h", 0.5, 0.5, 0.1584], ["Au", "1a", 0, 0, 0], ["Zn", "1d", 0.5, 0.5, 0.5]]}}, "notes_on_the_results": {"notes": ["DFT reaches this structure both by itself and after a learned potential has taken the relaxation's first steps. No distortion of lower symmetry was looked for, except any that an order of spins or orbitals brings, so the crystal may be unstable against one.", "No lower state came from starting with parallel or opposed spins."]}, "run_times": {"relaxation_and_ground_state": ["The learned potential PET-MAD, first guess at the structure, which DFT may not use (6 atoms): 12 s on 4 vCPUs (AMD EPYC).", "Our DFT code, r²SCAN single point, 17 runs: from 7 s (6 atoms, 256 k-points, light settings) to 28 s (12 atoms, 128 k-points, spin-polarised, light settings) on 4 vCPUs (AMD EPYC), summing to 4.2 min.", "Our DFT code, r²SCAN relaxation, 2 runs (6 atoms): 15 s (128 k-points, 5 steps) and 22 s (288 k-points, 6 steps) on 4 vCPUs (AMD EPYC).", "Our DFT code, r²SCAN single point with band energies (6 atoms, 392 k-points, bands at 164 k-points): 13 s on 4 vCPUs (AMD EPYC).", "Our DFT code, r²SCAN single point with density of states (6 atoms, 243 k-points, 1,944-point k-mesh for the density of states): 10 s on 4 vCPUs (AMD EPYC).", "Our DFT code, r²SCAN+SOC single point with density of states (6 atoms, 243 k-points, 1,944-point k-mesh for the density of states): 14 s on 16 vCPUs (AMD EPYC).", "Together these used 25 vCPU-minutes."]}}